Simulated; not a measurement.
{"formula": "Ca2MnCr2O8·2H2O", "space_group": "P-1", "property": "magnetic ground state among collinear orders", "method": {"name": "r²SCAN+U (U = 1.7 eV on Mn and 1 eV on Cr)", "program": "dft", "known_error": "On oxides and halides with a U in our tests, it told rightly whether a magnet has a net moment or is an antiferromagnet in 158 of 184, missed measured ordered moments by 0.3 μB on average, and gave an order to 10 of 11 that really have none. Its competing phases and elements may have used any of our builds. Put on one zero, their energies agreed within 0.13 meV per atom in nine of ten, but about one magnetic run in fifty ended in another state."}, "notes": ["The moments are spins alone, and a site's is that within a sphere whose radius is about 0.4 of its atom's shortest bond.", "In our tests on oxides, the gap in r²SCAN with a U missed measured ones by 0.5 eV on average, and was about as often too wide as too narrow."], "caution": "Some of these results are doubtful; see the notes after them.", "values": {"magnetic_order": "antiferromagnetic", "kind_of_order_is_decided_in_this_method": true, "net_moment_μB_per_formula_unit": 0.0, "site_moments_μB": {"Mn": [4.17, -4.17], "Cr": [0.78, -0.78]}, "list_of_orders": [{"order": "the ground state's order (spins opposed in none of the Cr–Mn pairs at 3.43 Å, all at 3.47 Å, none at 4.67 Å, half of the Cr–Cr pairs at 4.80 Å and all of the Cr–Mn pairs at 5.39 Å)", "energy_meV_per_magnetic_atom": -2.4}, {"order": "spins opposed in none of the Cr–Mn pairs at 3.43 Å, all at 3.47 Å, all at 4.67 Å, none of the Cr–Cr pairs at 4.80 Å and all of the Cr–Mn pairs at 5.39 Å", "energy_meV_per_magnetic_atom": -2.2}, {"order": "spins opposed in none of the Cr–Mn pairs at 3.43 Å, all at 3.47 Å, all at 4.67 Å, all of the Cr–Cr pairs at 4.80 Å and none of the Cr–Mn pairs at 5.39 Å", "energy_meV_per_magnetic_atom": -2.1}, {"order": "parallel spins", "energy_meV_per_magnetic_atom": 0}, {"order": "Cr opposed to Mn (spins opposed in all of the Cr–Mn pairs at 3.43 Å, all at 3.47 Å, all at 4.67 Å, none of the Cr–Cr pairs at 4.80 Å and all of the Cr–Mn pairs at 5.39 Å)", "energy_meV_per_magnetic_atom": 2.2}]}, "structure": {"cell": {"a": 5.649, "b": 5.862, "c": 6.69, "alpha": 89.6, "beta": 76.46, "gamma": 71.2}, "sites": [["Ca", "2i", 0.3274, 0.4083, 0.7723], ["Mn", "1a", 0, 0, 0], ["Cr", "2i", 0.3481, 0.2443, 0.2371], ["O", "2i", 0.0727, 0.1579, 0.7014], ["O", "2i", 0.1049, 0.2963, 0.1088], ["O", "2i", 0.3001, 0.4748, 0.4102], ["O", "2i", 0.3782, 0.9791, 0.3396], ["O", "2i", 0.3808, 0.7511, 0.9412], ["H", "2i", 0.0785, 0.73, 0.3389], ["H", "2i", 0.1888, 0.0648, 0.5707]], "relaxed_in": "r²SCAN+U (U = 1.7 eV on Mn and 1 eV on Cr)", "starting_structure": "a calculated one from the Open Quantum Materials Database"}, "ground_state": {"method": "r²SCAN+U", "program": "dft", "energy_above_hull_meV_per_atom": 77}, "notes_on_the_results": {"notes": ["By their coarse meshes of k-points, the list's energies can be several meV off.", "Spins are parallel out to 3.43 Å, and opposed in all of the Cr–Mn pairs at 3.47 Å and in all of the Cr–Cr pairs at 3.95 Å. The spins form alternating (1 0 −1) layers, 3.6 Å apart.", "This is the lowest state found from 23 collinear starts. The list's distances and energies, per Mn or Cr atom, are from rougher runs with fewer k-points, on the structure relaxed from parallel spins. With the two compared states relaxed and with the full k-points, this state lies 3.0 meV per Mn or Cr atom below parallel spins. The list leaves out further states, from −1.8 up.", "The electrons with a U may settle in several states, and this is the lowest that a search found in this cell."]}}